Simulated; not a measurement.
{"formula": "ZrSnS3", "space_group": "Pnma", "property": "point defect", "of": {"defect": "F on S's site", "site": ["S", "4c", 0.1702, 0.25, 0.4928]}, "method": {"name": "r²SCAN+rVV10 supercell at one k-point, searched from several starting structures in PBEsol, corrected for its size, and set against HSE06's band edges", "program": "VASP 6.6.1, with our DFT code for the band edges and the permittivity, and pydefect 0.10.1 for the correction"}, "notes": ["Only the nearest neighbours are listed, so longer bonds may be left out.", "The remaining notes are on the crystal's structure and ground state.", "The gap in r²SCAN+rVV10 is typically 20 to 30% too narrow, by our tests."], "caution": "Some of these results are doubtful; see the notes after them.", "values": {"host_band_gap_eV": 1.52, "stable_charges": [1, 0], "transition_levels": [{"charges": "+1/0", "above_valence_band_eV": 1.5, "below_conduction_band_eV": 0.02, "kind": "shallow donor"}], "formation_energy_with_fermi_level_at_valence_band_top_eV": {"+1": -0.26, "0": 1.24}, "formation_energy_with_fermi_level_in_mid_gap_eV": 0.5, "growth_for_these_energies": {"favours_the_defect": "most", "chemical_potentials_from_elements_at_0_K_eV": {"F": -4.32, "S": -1.12}, "in_equilibrium_with": ["elemental Sn", "solid ZrS₂ from the Materials Project", "solid ZrF₄ from the Materials Project"]}}, "structure": {"cell": {"a": 9.303, "b": 3.728, "c": 13.83}, "sites": [["Zr", "4c", 0.1622, 0.25, 0.0484], ["Sn", "4c", 0.0445, 0.25, 0.6715], ["S", "4c", 0.0113, 0.25, 0.8921], ["S", "4c", 0.1702, 0.25, 0.4928], ["S", "4c", 0.2719, 0.25, 0.2167]], "relaxed_in": "r²SCAN+rVV10", "starting_structure": "a measured one from the Crystallography Open Database"}, "ground_state": {"method": "r²SCAN+rVV10", "program": "our DFT code", "energy_above_hull_meV_per_atom": 0, "magnetic_order": "none"}, "notes_on_the_results": {"notes": ["Charges from +1 to −1 were calculated, in a supercell of 60 atoms whose images lie 10.0 Å apart. There, at one mean-value k-point, away from Γ, VASP relaxed twelve defect structures with PBEsol, and then, with r²SCAN+rVV10, the best at each charge that the defect held. A relaxation stops, often at its first step in the second functional, once it is predicted to gain under 4 meV more in the first or 8 meV in the second, and that gain is counted. One that runs out of steps may have up to 50 meV left. The size correction (after Kumagai and Oba) uses a static permittivity of 16 to 31 by axis. Of three sites it is on the one that is lowest at a charge of +1, by 0.12 and 0.16 eV in PBEsol. Its other charges were started only there, and on another site its levels may differ.", "Aligned by the mean electrostatic potential, HSE06's valence-band top lies 0.20 eV below r²SCAN+rVV10's, and its conduction-band bottom 0.20 eV above r²SCAN+rVV10's, whose gap is 1.13 eV with the supercell's settings. These values leave out spin–orbit coupling, which hardly changes the ground state's gap. Unless it is said below, a deep level stays put while those edges move, so its depth changes by that edge's shift.", "The level (+1/0) is shallow: no deeper state of its electron was found by a search that began in PBEsol, and a hydrogen-like model with a calculated band mass of 0.82 free-electron masses binds it by roughly 0.023 eV.", "At a charge of +1, it has 2 Zr at 2.17 Å, where S had 2 Zr at 2.55 Å and 1 Sn at 2.73 Å (of which 1 Sn is now 3.31 Å away), and lies 0.6 Å off the site.", "At a charge of −1 the extra electrons spread widely from each of the search's usual starting structures that settled in PBEsol, whose conduction band lies too low. So four distorted starting structures were relaxed again at a k-point where that band lies 0.23 eV higher. None gave a settled structure with those electrons localised in the gap. A DX centre isn't ruled out.", "With the Fermi level at the valence-band top, the formation energy is 3.17 eV at a charge of −1. By these runs that charge is never stable, and in a larger cell the defect may not keep it.", "F₂ is taken as no richer than at 1000 K and 1 bar, and all else is at 0 K. With the Fermi level less than 0.26 eV above the valence-band top its energy is below zero, so it would form until it had pushed the Fermi level back."], "on_the_method": {"known_error": "Twenty donors' levels were 0.15 eV from measured ones on average, but the seven deeper than 0.1 eV were 0.4 off and the worst 1.4; formation energies were 0.5 eV off for Schottky and Frenkel pairs, nearly all in halides, and a like calculation of neutral oxygen vacancies was 0.8 eV off."}}, "run_times": {"this_property": ["Our DFT code, r²SCAN single point, 2 runs (20 atoms): 8 s (20 k-points) and 48 s (84 k-points) on 4 vCPUs.", "Our DFT code, r²SCAN single point with band energies (20 atoms, 20 k-points, bands at 93 k-points): 15 s on 16 vCPUs (AMD EPYC).", "Our DFT code, r²SCAN single point with band energies (20 atoms, 20 k-points, bands at 14 k-points): 28 s on 4 vCPUs (Intel Xeon).", "Our DFT code, HSE06 single point with band energies (20 atoms, 32 k-points, bands at 3 k-points): 2.9 min on 32 vCPUs (AMD EPYC).", "Our DFT code, r²SCAN single point with band energies (20 atoms, 48 k-points, bands at 4 k-points): 16 s on 4 vCPUs (AMD EPYC).", "Our DFT code, r²SCAN DFPT Γ-point phonons, permittivity and Born charges with their ground state (20 atoms, 60 k-points, further k-points of its own for the field's response): 2.4 min on 16 vCPUs (AMD EPYC).", "pydefect, finite-size charge corrections, 13 runs: 2 to 3 s each on 4 vCPUs (AMD EPYC), summing to 29 s.", "Its runs, timed or not, include those on the perfect crystal, and any on an element, but not those behind its hull of competing phases."]}}